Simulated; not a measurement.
{"title": "On ScF₃(100) at its sixfold site, one Sc atom takes 2 acac in exchange for the surface's halide", "sort": "ligand exchange", "process": "A model of a step in thermal atomic layer etching. Materials and reagents are varied systematically, so this pair needn't be a known or workable etch.", "surface": "ScF₃(100) at its sixfold site. The reacting atom is one of the top Sc atoms, chosen for its bonds to F. It starts with 6 F as neighbours, of which 1 F is terminal.", "notation": "Each energy is that of its equation's right side less the left, so it's negative where energy is released. What isn't in square brackets is a gas. acac is acetylacetonate.", "series": [{"series": "On fluorides and fluorinated surfaces, a metal atom takes 2 acac in exchange for the surface's halide", "what_changes": "the surface", "here": "ScF₃(100) at its sixfold site"}, {"series": "On ScF₃(100) at its sixfold site, one Sc atom takes 2 of an anionic ligand in exchange for the surface's halide", "what_changes": "the ligand", "here": "acac"}, {"series": "On ScF₃(100) at its sixfold site, one Sc atom takes one acac after another", "what_changes": "their number", "here": 2}], "method": {"slab": "The slab was cut from the crystal, at r²SCAN+rVV10's lattice, as a stoichiometric and nonpolar one whose ending the learned potential PET-MAD chose. Both its sides were relaxed in r²SCAN+rVV10 before its lowest atoms were held. For this record DFT relaxed all but the 35 held atoms of the slab's 120 (Sc₃₀F₉₀), in a periodic cell of 12.72 by 12.72 Å at 90° (1.62 nm²) that is 32.5 Å high.", "dft": "Plane-wave PAW DFT in our DFT code, with a cutoff of 570 eV (around which the plane waves fade out), the Γ point alone, Gaussian smearing of 0.02 eV and a dipole correction. Each gas is one molecule in a box, at the same cutoff. Structures were converged on r²SCAN+rVV10's own forces, to 0.03 eV/Å unless a doubt says otherwise, by our optimiser, in which a learned potential only chooses the next point. Each energy is then a single point with a search for lower electronic states, magnetic ones included. The values in HSE06-D3(BJ), rev-vdW-DF2, RPBE and ωB97M-V are such single points on r²SCAN+rVV10's structures, and not those methods' own minima or saddles. RPBE has no dispersion term, so can put a state that dispersion binds, as it does a large adsorbed molecule, far too high.", "search": "Each changed surface was searched with the potential PET-MAD-S 1.6, learned from r²SCAN without spin, with D3(BJ) added, in 144 to 672 relaxations from random starts, short hot dynamics, ligands placed anew and hops of anions. Only forms in which every ligand is whole and bonded to the reacting atom, and no other metal atom has moved by over 1.6 Å, were counted. Those counts include a deeper search, from new starts and with more moves of anions, for the surface with 2 acac on its Sc atom and 2 F fewer and the surface without its Sc atom and 3 F. The vacancy was also searched without the limit on moves, which gained 0.1 eV at most. Molecules' shapes and spins were searched with the learned potential OrbMol-v2. DFT relaxed the lowest one or few of each, and its own lowest is given. A lower form may exist.", "crystal": "The bulk crystal is ScF₃ in the space group Pm-3m, relaxed in r²SCAN+rVV10, with a 5×5×5 mesh of k-points."}, "known_errors": ["This sort missed our check against the temperatures at which chlorosilanes and TiCl₄ begin to etch fluoride powders, which tests only an order. Over 17 cases, the energy of an atom's whole removal from one flat face in r²SCAN+rVV10 put 28 of 38 like pairs (74%) in the measured order, where the mark was 75% and chance gives 50%. Those cases rest on seven slabs, and no other ligand or sort of surface was tested.", "A search with twice the effort and another seed led DFT to a form of one of the changed surfaces over 0.1 eV lower in 11 of 46 repeated cases (by up to 1.33 eV). Those repeats were made without any deeper search. On halides, slabs with 1.5 to 2.1 times the atoms changed 12 cases' energies by 0.076 eV on average (2.1% of their mean size), and by at most 0.22. VASP, on the same structures and where it found the same total moments, changed 26 cases' energies by 0.035 eV on average (1.3% of their mean size), and by at most 0.18. A finer k-mesh changed 24 cases' energies by 0.007 eV on average (0.2% of their mean size), and by at most 0.08.", "With two or more ligands on the atom, one search alone can miss a far lower form. ", "Molecules and crystals passed our check of the changes between like cases, against measured or tabulated enthalpies, which include the vibrations that these energies lack. r²SCAN+rVV10's mean errors, with their shares of the enthalpies' mean size, were 0.17 eV (5%) for 19 sublimations of halides, 0.10 eV (9%) for 13 gaseous dimers and adducts, 0.31 eV (33%) for 9 gas reactions that each exchange two to four F for Cl (half of it from InF₃ alone) and 0.33 eV (35%) for 4 reactions that form gaseous acetylacetonates. In the first two groups its values mostly lie above the enthalpies. On r²SCAN+rVV10's structures the four shares were 4, 8, 50 and 52% in HSE06-D3(BJ); 11, 10, 39 and 46% in rev-vdW-DF2; 43, 42, 41 and 53% in RPBE; 4, 5, 35 and 24% in ωB97M-V.", "Energies are electronic ones, extrapolated to no smearing, with no zero-point, thermal or entropy terms and no spin–orbit coupling. They hold for this slab and coverage, and the slab's size wasn't varied for this case.", "These are differences between minima. No barrier was calculated, nor any decomposition of the ligands, and each gas is the one written molecule, though some would condense or form larger ones."], "doubts": ["Some of these results are doubtful; see the notes after them."], "values": [{"quantity": "energy to take up the last ligand from its acid", "definition": "[the surface with 1 acac on its Sc atom and 1 F fewer] + Hacac → [the surface with 2 acac on its Sc atom and 2 F fewer] + HF", "eV": {"r²SCAN+rVV10": 0.1, "HSE06-D3(BJ)": 0.14, "rev-vdW-DF2": 0.24, "RPBE": 1.27, "ωB97M-V": -0.01}, "agreement": "The 4 methods with dispersion lie on both sides of zero, and span 0.25 eV. RPBE, without dispersion, has the same sign as r²SCAN+rVV10."}, {"quantity": "energy for the atom to leave with its ligands", "definition": "[the surface with 2 acac on its Sc atom and 2 F fewer] → [the surface without its Sc atom and 3 F] + ScF(acac)₂", "eV": {"r²SCAN+rVV10": 4.15, "HSE06-D3(BJ)": 4.63, "rev-vdW-DF2": 3.84, "RPBE": 2.42, "ωB97M-V": 4.27}, "agreement": "The 4 methods with dispersion agree on the sign, and span 0.79 eV, or 19% of r²SCAN+rVV10's value. RPBE, without dispersion, has the same sign as r²SCAN+rVV10."}, {"quantity": "energy for the atom to leave as its plain halide", "definition": "[the starting surface] → [the surface without its Sc atom and 3 F] + ScF₃", "eV": {"r²SCAN+rVV10": 4.58, "HSE06-D3(BJ)": 5.08, "rev-vdW-DF2": 4.35, "RPBE": 4.2, "ωB97M-V": 4.59}, "agreement": "The 4 methods with dispersion agree on the sign, and span 0.73 eV, or 16% of r²SCAN+rVV10's value. RPBE, without dispersion, has the same sign as r²SCAN+rVV10."}, {"quantity": "energy of the whole removal from this site", "definition": "[the starting surface] + 2 Hacac → [the surface without its Sc atom and 3 F] + ScF(acac)₂ + 2 HF", "eV": {"r²SCAN+rVV10": 3.37, "HSE06-D3(BJ)": 3.84, "rev-vdW-DF2": 3.35, "RPBE": 3.54, "ωB97M-V": 3.27}, "agreement": "The 4 methods with dispersion agree on the sign, and span 0.57 eV, or 17% of r²SCAN+rVV10's value. RPBE, without dispersion, has the same sign as r²SCAN+rVV10."}, {"quantity": "energy of the whole removal from the bulk crystal", "definition": "[one Sc atom's share of the bulk crystal] + 2 Hacac → ScF(acac)₂ + 2 HF", "eV": {"r²SCAN+rVV10": 2.56, "HSE06-D3(BJ)": 2.46, "rev-vdW-DF2": 2.28, "RPBE": 1.82, "ωB97M-V": 2.46}, "agreement": "The 4 methods with dispersion agree on the sign, and span 0.28 eV, or 11% of r²SCAN+rVV10's value. RPBE, without dispersion, has the same sign as r²SCAN+rVV10."}, {"quantity": "energy to take up the last ligand from another reagent", "definition": "[the surface with 1 acac on its Sc atom and 1 F fewer] + Sn(acac)₂ → [the surface with 2 acac on its Sc atom and 2 F fewer] + SnF(acac)", "eV": {"r²SCAN+rVV10": -0.13, "HSE06-D3(BJ)": -0.09, "rev-vdW-DF2": -0.02, "RPBE": 0.7, "ωB97M-V": -0.16}, "agreement": "The 4 methods with dispersion agree on the sign, and span 0.14 eV, or 108% of r²SCAN+rVV10's value. RPBE, without dispersion, has the opposite sign to r²SCAN+rVV10."}, {"quantity": "energy of the whole removal from this site by that reagent", "definition": "[the starting surface] + 2 Sn(acac)₂ → [the surface without its Sc atom and 3 F] + ScF(acac)₂ + 2 SnF(acac)", "eV": {"r²SCAN+rVV10": 2.92, "HSE06-D3(BJ)": 3.38, "rev-vdW-DF2": 2.83, "RPBE": 2.4, "ωB97M-V": 2.97}, "agreement": "The 4 methods with dispersion agree on the sign, and span 0.55 eV, or 19% of r²SCAN+rVV10's value. RPBE, without dispersion, has the same sign as r²SCAN+rVV10."}], "notes": ["In the search for the surface with 2 acac on its Sc atom and 2 F fewer, the learned potential met a form 0.84 eV below its own lowest, in which a ligand was no longer bonded to the reacting atom, and which DFT didn't calculate. That form was passed over, so the state may be metastable."], "states": {"about": "All of these are r²SCAN+rVV10's, unless a key names another method. An atom's number is its place in the cell, and a bonded neighbour is any atom within about 1.3 times the sum of the covalent radii. A slab's gap and edges are those of the whole thin slab at its k-points, surface states and underside included, so they aren't the material's own. Where a molecule has no bound empty level, its LUMO is a state of its box. The dipole is the whole cell's, and is positive where its positive end is on top. Numbers differ from state to state. Positions are those of the reacting atom, its ligands and their bonded neighbours, or of the atoms around a vacancy, with the vacuum along +z.", "each": [{"state": "the starting surface", "formula": "Sc₃₀F₉₀", "bonded_neighbours_Å": {"Sc30": "F115 1.83, F93 2.07, F106 2.07, F110 2.07, F92 2.07, F90 2.15"}, "bonds_that_tie_it_to_the_surface_Å": {"Sc30": [2.07, 2.07, 2.07, 2.07, 2.15]}, "bader_charges_e": {"Sc30": 2.25}, "gap_eV": {"r²SCAN+rVV10": 5.96, "HSE06-D3(BJ)": 7.66}, "band_edges_from_the_vacuum_eV": {"r²SCAN+rVV10": {"highest_filled": -10.08, "lowest_empty": -4.12}, "HSE06-D3(BJ)": {"highest_filled": -11.18, "lowest_empty": -3.52}}, "dipole_e_Å": 0.01, "positions_Å": "Sc30 0.02 -0.01 16.37; F90 0.09 -0.13 14.22; F92 -1.93 0.63 16.08; F93 -0.62 -1.97 16.28; F106 1.97 -0.67 16.30; F110 0.68 1.93 16.11; F115 -0.08 0.12 18.19"}, {"state": "the surface with 1 acac on its Sc atom and 1 F fewer", "formula": "Sc₃₀C₅H₇O₂F₈₉", "other_starts_relaxed_by_dft_lie_higher_by_eV": [0.04, 0.16, 0.16], "bonded_neighbours_Å": {"Sc30": "O126 1.97, F109 2.00, F91 2.06, F105 2.06, F92 2.07, F114 2.09"}, "bonds_that_tie_it_to_the_surface_Å": {"Sc30": [2.0, 2.06, 2.06, 2.07, 2.09]}, "ligands'_bonds_to_metal_atoms_Å": ["acac: O120–Sc29 2.01, O126–Sc30 1.97"], "rise_from_its_starting_place_Å": -0.16, "bader_charges_e": {"Sc30": 2.26, "O120": -1.27, "O126": -1.27, "sum over the ligands": -0.61}, "gap_eV": {"r²SCAN+rVV10": 3.53, "HSE06-D3(BJ)": 4.38}, "dipole_e_Å": 1.08}, {"state": "the surface with 2 acac on its Sc atom and 2 F fewer", "formula": "Sc₃₀C₁₀H₁₄O₄F₈₈", "other_starts_relaxed_by_dft_lie_higher_by_eV": [0.06, 0.11, 0.19], "bonded_neighbours_Å": {"Sc30": "O119 1.98, O139 2.31, F108 2.00, F90 2.05, F113 2.06, F104 2.06"}, "bonds_that_tie_it_to_the_surface_Å": {"Sc30": [2.0, 2.05, 2.06, 2.06]}, "ligands'_bonds_to_metal_atoms_Å": ["acac: O119–Sc30 1.98, O125–Sc29 2.02", "acac: O133–Sc21 2.04, O139–Sc21 2.28, O139–Sc30 2.31"], "rise_from_its_starting_place_Å": -0.16, "bader_charges_e": {"Sc30": 2.25, "O119": -1.26, "O125": -1.26, "O133": -1.23, "O139": -1.28, "sum over the ligands": -1.29}, "gap_eV": {"r²SCAN+rVV10": 3.49, "HSE06-D3(BJ)": 4.33}, "band_edges_from_the_vacuum_eV": {"r²SCAN+rVV10": {"highest_filled": -6.31, "lowest_empty": -2.81}, "HSE06-D3(BJ)": {"highest_filled": -6.76, "lowest_empty": -2.43}}, "dipole_e_Å": 1.59, "positions_Å": "Sc21 -1.20 -3.86 15.94; Sc29 1.23 3.77 15.97; Sc30 0.04 0.04 16.21; F90 -0.07 -0.46 14.23; F104 1.90 -0.85 16.16; F108 0.68 1.82 15.55; F113 -1.88 0.77 16.07; O119 0.55 0.60 18.05; C120 1.36 0.61 19.05; C121 1.61 -0.71 19.71; C122 1.96 1.76 19.55; C123 1.87 3.06 19.01; C124 2.60 4.18 19.69; O125 1.24 3.32 17.94; H126 2.42 -0.67 20.43; H127 0.69 -1.03 20.22; H128 1.80 -1.48 18.95; H129 2.59 1.64 20.42; H130 3.65 4.08 19.42; H131 2.22 5.14 19.34; H132 2.53 4.10 20.77; O133 -0.70 -4.63 17.76; C134 -0.91 -4.20 18.92; C135 -0.63 -5.13 20.04; C136 -1.41 -2.89 19.15; C137 -1.47 -1.85 18.25; C138 -2.20 -0.62 18.68; O139 -0.95 -1.88 17.03; H140 0.43 -5.37 20.00; H141 -1.18 -6.06 19.85; H142 -0.89 -4.72 21.01; H143 -1.77 -2.68 20.15; H144 -3.19 -0.66 18.21; H145 -1.71 0.30 18.41; H146 -2.37 -0.64 19.76"}, {"state": "Hacac", "formula": "C₅H₈O₂", "bonded_neighbours_Å": {"H1": "O8 1.03"}, "bader_charges_e": {"H1": 0.65, "O8": -1.2}}, {"state": "HF", "formula": "HF", "bonded_neighbours_Å": {"H1": "F2 0.92"}, "bader_charges_e": {"H1": 0.72, "F2": -0.72}}, {"state": "the surface without its Sc atom and 3 F", "formula": "Sc₂₉F₈₇", "other_starts_relaxed_by_dft_lie_higher_by_eV": [0.13, 0.51, 0.78], "bonded_neighbours_Å": {"F88": "Sc20 1.85", "F90": "Sc23 2.02, Sc24 2.17", "F111": "Sc27 1.95, Sc17 2.05", "Sc27": "F111 1.95, F102 2.03, F103 2.04, F97 2.08, F108 2.09, F96 2.12", "Sc21": "F63 1.96, F104 2.03, F92 2.07, F105 2.10, F107 2.10, F91 2.10", "Sc28": "F110 1.83, F106 2.11, F83 2.11, F103 2.11, F99 2.13, F104 2.16", "Sc24": "F72 1.96, F108 2.04, F98 2.06, F91 2.09, F97 2.09, F90 2.17", "Sc17": "F51 1.96, F81 2.00, F82 2.02, F80 2.03, F73 2.05, F111 2.05"}, "gap_eV": {"r²SCAN+rVV10": 5.52, "HSE06-D3(BJ)": 7.12}, "dipole_e_Å": 1.14, "positions_Å": "Sc17 3.83 -1.26 11.92; Sc21 11.31 -4.97 15.66; Sc24 7.96 -2.74 15.91; Sc27 4.99 -1.30 15.62; Sc28 2.59 -4.58 16.35; F88 0.06 -0.02 14.17; F90 8.70 -0.74 16.27; F111 3.99 -1.08 13.96"}, {"state": "ScF(acac)₂", "formula": "ScC₁₀H₁₄O₄F", "bonded_neighbours_Å": {"Sc1": "F2 1.85, O3 2.07, O23 2.08, O9 2.08, O17 2.08"}, "bader_charges_e": {"Sc1": 2.15, "F2": -0.72, "O3": -1.25, "O9": -1.25, "O17": -1.25, "O23": -1.25}, "homo_lumo_gap_eV": {"r²SCAN+rVV10": 3.6, "HSE06-D3(BJ)": 4.42}, "positions_Å": "Sc1 11.06 9.71 8.61; F2 11.21 8.56 7.16; O3 11.21 8.58 10.34; C4 10.35 8.12 11.17; C5 10.89 7.24 12.25; C6 8.98 8.40 11.11; C7 8.41 9.20 10.11; C8 6.93 9.44 10.10; O9 9.07 9.77 9.18; H10 10.12 6.91 12.95; H11 11.68 7.77 12.78; H12 11.36 6.36 11.79; H13 8.34 7.97 11.86; H14 6.73 10.51 10.10; H15 6.42 8.97 10.94; H16 6.52 9.04 9.17; O17 10.81 11.64 7.88; C18 11.61 12.62 7.72; C19 11.03 13.82 7.03; C20 12.94 12.63 8.15; C21 13.55 11.54 8.78; C22 14.99 11.61 9.19; O23 12.95 10.44 9.04; H24 10.71 13.53 6.03; H25 11.74 14.64 6.96; H26 10.14 14.14 7.56; H27 13.53 13.51 7.97; H28 15.43 12.58 8.98; H29 15.54 10.83 8.66; H30 15.07 11.39 10.25"}, {"state": "ScF₃", "formula": "ScF₃", "bonded_neighbours_Å": {"Sc1": "F3 1.84, F4 1.84, F2 1.84"}, "bader_charges_e": {"Sc1": 2.16, "F4": -0.72}}, {"state": "Sn(acac)₂", "formula": "SnC₁₀H₁₄O₄", "bonded_neighbours_Å": {"Sn1": "O8 2.15, O22 2.15, O2 2.26, O16 2.26"}, "bader_charges_e": {"Sn1": 1.45, "O22": -1.25}}, {"state": "SnF(acac)", "formula": "SnC₅H₇O₂F", "bonded_neighbours_Å": {"Sn1": "F2 1.96, O9 2.13, O3 2.13"}, "bader_charges_e": {"Sn1": 1.44, "F2": -0.76, "O9": -1.25}}]}, "notes_on_the_results": {"doubts": ["In the surface with 2 acac on its Sc atom and 2 F fewer the ligands come within 2.9 Å of their periodic images, so its energy is that of a crowded layer.", "In the surface without its Sc atom and 3 F, 3 atoms that lay over 6 Å from the site have moved by over 0.9 Å, so its energy includes a wider rearrangement, and may depend on the cell.", "Against the bulk crystal the vacancy costs 0.81 eV in r²SCAN+rVV10 but 1.38 in HSE06-D3(BJ), so its form may be peculiar to the former."]}, "run_times": ["r²SCAN+rVV10 relaxation in our DFT code, with the learned potential PET-MAD choosing the steps, 19 runs (116 to 146 atoms): 50 to 500 s each on 16 vCPUs (AMD EPYC, Intel Xeon).", "r²SCAN+rVV10 single point in our DFT code, with a search for lower electronic states, 19 runs (116 to 146 atoms): 88 to 840 s each on 16 vCPUs (AMD EPYC, Intel Xeon, Intel Xeon 6975P-C).", "search for low forms with the learned potential PET-MAD and D3(BJ), 7 runs (116 to 146 atoms): 2,162 to 8,216 s each on 16 vCPUs (AMD EPYC, Intel Xeon).", "search for low forms with the learned potential PET-MAD and D3(BJ) (120 atoms): 2,358 s on 32 vCPUs (AMD EPYC).", "rev-vdW-DF2 single point in our DFT code, with a search for lower electronic states, 5 runs (116 to 146 atoms): 53 to 162 s each on 16 vCPUs (AMD EPYC, Intel Xeon).", "RPBE single point in our DFT code, with a search for lower electronic states, 5 runs (116 to 146 atoms): 38 to 147 s each on 16 vCPUs (AMD EPYC, Intel Xeon).", "HSE06-D3(BJ) single point in our DFT code, with a search for lower electronic states, 2 runs (120 to 146 atoms): 24 s each on one H100.", "ωB97M-V single point in our DFT code, with a search for lower electronic states, 2 runs (116 to 120 atoms): 48 to 54 s each on one H200.", "HSE06-D3(BJ) single point in our DFT code, with a search for lower electronic states, 2 runs (116 to 133 atoms): 559 to 1,373 s each on 16 vCPUs (Intel Xeon).", "a run of our DFT code that needed more memory, 2 runs (30 to 133 atoms): 160 to 937 s each on 16 vCPUs (AMD EPYC, Intel Xeon 6975P-C).", "ωB97M-V single point in our DFT code, with a search for lower electronic states, 2 runs (133 to 146 atoms): 57 to 59 s each on one H100.", "search for a molecule's low forms with the learned potential OrbMol-v2, 6 runs (2 to 30 atoms): 13 to 932 s each on 8 vCPUs (AMD EPYC).", "r²SCAN+rVV10 relaxation of a molecule in our DFT code, with the learned potential OrbMol-v2 choosing the steps, 6 runs (2 to 30 atoms): 12 to 823 s each on 16 vCPUs (AMD EPYC, Intel Xeon).", "r²SCAN+rVV10 single point of a molecule in our DFT code, with a search for lower electronic states, 4 runs (2 to 16 atoms): 32 to 53 s each on 8 vCPUs (AMD EPYC).", "rev-vdW-DF2 single point of a molecule in our DFT code, with a search for lower electronic states, 4 runs (2 to 16 atoms): 18 to 34 s each on 8 vCPUs (AMD EPYC).", "RPBE single point of a molecule in our DFT code, with a search for lower electronic states, 4 runs (2 to 16 atoms): 9 to 20 s each on 8 vCPUs (AMD EPYC).", "HSE06-D3(BJ) single point of a molecule in our DFT code, with a search for lower electronic states, 3 runs (15 to 29 atoms): 13 to 19 s each on one H200.", "ωB97M-V single point of a molecule in our DFT code, with a search for lower electronic states, 3 runs (15 to 29 atoms): 21 to 29 s each on one H200.", "HSE06-D3(BJ) single point of a molecule in our DFT code, with a search for lower electronic states, 2 runs (2 to 4 atoms): 19 to 24 s each on 8 vCPUs (AMD EPYC).", "ωB97M-V single point of a molecule in our DFT code, with a search for lower electronic states, 2 runs (2 to 4 atoms): 60 to 66 s each on 8 vCPUs (AMD EPYC).", "HSE06-D3(BJ) single point in our DFT code, with a search for lower electronic states (116 atoms): 19 s on one H200.", "r²SCAN+rVV10 single point of a molecule in our DFT code, with a search for lower electronic states, 2 runs (29 to 30 atoms): 47 to 269 s each on 16 vCPUs (AMD EPYC, Intel Xeon).", "rev-vdW-DF2 single point of a molecule in our DFT code, with a search for lower electronic states, 2 runs (29 to 30 atoms): 32 to 41 s each on 16 vCPUs (AMD EPYC).", "RPBE single point of a molecule in our DFT code, with a search for lower electronic states, 2 runs (29 to 30 atoms): 17 to 28 s each on 16 vCPUs (AMD EPYC).", "HSE06-D3(BJ) single point of a molecule in our DFT code, with a search for lower electronic states (30 atoms): 106 s on 16 vCPUs (AMD EPYC).", "ωB97M-V single point of a molecule in our DFT code, with a search for lower electronic states (30 atoms): 493 s on 32 vCPUs (AMD EPYC 9755).", "ωB97M-V single point in our DFT code, with a search for lower electronic states (116 atoms): 2,511 s on 16 vCPUs (Intel Xeon).", "r²SCAN+rVV10 single point of the bulk crystal in our DFT code, with a search for lower electronic states (4 atoms): 5 s on 16 vCPUs (AMD EPYC).", "rev-vdW-DF2 single point of the bulk crystal in our DFT code, with a search for lower electronic states (4 atoms): 4 s on 16 vCPUs (AMD EPYC).", "RPBE single point of the bulk crystal in our DFT code, with a search for lower electronic states (4 atoms): 5 s on 16 vCPUs (AMD EPYC).", "HSE06-D3(BJ) single point of the bulk crystal in our DFT code, with a search for lower electronic states (4 atoms): 13 s on one H200.", "ωB97M-V single point of the bulk crystal in our DFT code, with a search for lower electronic states (4 atoms): 16 s on one H200."]}